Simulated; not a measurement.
{"material": "amorphous Ge₄₆Se₄₉Te₅", "nominal_atomic_percent": {"Ge": 46.0, "Se": 49.0, "Te": 5.0}, "how_its_cells_were_made": "A learned potential (a NEP) cooled 6 melts of about 100 atoms (starting temperature 1200 K) at 0.7 K/ps, under 0.3 GPa, and another, PET-MAD, annealed them. VASP, in r²SCAN+rVV10 without spin, then relaxed each glass's atoms and volume at 0 K. The melts were cooled under a load, which was chosen to bring six trial glasses near their measured densities. So fast a quench leaves more disorder than a real glass has, and the composition may really crystallise or unmix.", "cells": 6, "density": {"method": "The volume that VASP's r²SCAN+rVV10 gave after the learned potential's quench.", "known_error": "It was about 4% under the measured density in 32 chalcogenide glasses and films.", "g_per_cm3": 4.78}, "thermal_conductivity": {"method": "Calculated by the harmonic theory of Allen and Feldman, in r²SCAN+rVV10 without spin, by our plane-wave PAW DFT code. That relaxed each cell's atoms again at its volume, to 0.003 eV/Å, and found its force constants by perturbation theory, at 300 eV and Γ. They were interpolated to 4×4×4 wavevectors, with the long-ranged forces of the Born charges. A mode's diffusivity sums its couplings to the others by the heat flux, and we gave that sum's delta function a Gaussian's standard deviation of 0.39 to 0.41 meV, which is four spacings of the lower half of the modes. The modes have Bose–Einstein statistics, and the structure is frozen at every temperature. Anharmonicity, the long free paths of sound waves, any electrons' heat and a film's interfaces are left out.", "known_error": "It usually reads low, and it failed its check on changes. For about 35 chalcogenide glasses and films at room temperature, it gave a median of about 0.75 of the measured value, and 0.6 to 1.15 for eight in ten. Most bulk selenides read about 0.7, as did Ge₂Sb₂Te₅, the best-measured film, while one laboratory's films and two Te-rich glasses mostly read high. It followed the changes among bulk Ge–Ga–Se glasses, but among like tellurides it did worse than assuming none. Other temperatures are unchecked, and many such glasses soften or crystallise below 600 K.", "numerical_tests": "In tests on about ten chalcogenide cells, another k-point moved the value at 300 K by up to 4%, and the recommended 500 eV by about 1% at most. Leaving out the Born charges' forces lowered it by 2 to 6%. VASP's force constants, with our own sum, gave 7% more in one cell. Twice the atoms moved GeSe₂'s by −1 ± 3%.", "at_300_k_w_per_m_k": 0.187, "its_standard_error_over_the_cells": 0.005, "by_cell_at_300_k_w_per_m_k": {"1": 0.176, "2": 0.191, "3": 0.208, "4": 0.173, "5": 0.184, "6": 0.191}, "thermal_diffusivity_at_300_k_mm2_per_s": 0.129, "by_temperature_w_per_m_k": {"100 K": 0.166, "150 K": 0.178, "200 K": 0.183, "250 K": 0.186, "300 K": 0.187, "400 K": 0.188, "500 K": 0.189, "600 K": 0.19}}, "minimum_thermal_conductivity": {"method": "Cahill and Pohl's formula, for comparison, with the speeds of sound from Voigt's averages of VASP's r²SCAN+rVV10 elastic constants. For those a learned potential proposed how the ions follow a strain.", "known_error": "It reads high. For about 35 chalcogenides, the value at 300 K was a median 1.3 times the measured one, and 1.1 to 2.1 for eight in ten. Such cells' Young's moduli average about 14% under the measured ones, so the speeds are probably a little low.", "longitudinal_and_transverse_speeds_km_per_s": [2.7, 1.49], "at_300_k_w_per_m_k": 0.34, "at_high_temperature_w_per_m_k": 0.35}, "thermodynamics": {"method": "Our harmonic sums over the same r²SCAN+rVV10 modes of our DFT code, at constant volume.", "known_error": "They weren't checked against measurements. They leave out anharmonicity, expansion, the glass transition and the configurational entropy.", "heat_capacity_j_per_g_k": {"100 K": 0.224, "150 K": 0.266, "200 K": 0.286, "250 K": 0.297, "300 K": 0.303, "400 K": 0.309, "500 K": 0.312, "600 K": 0.314}, "vibrational_entropy_at_300_k_j_per_k_and_mole_of_atoms": 40.6, "zero_point_energy_mev_per_atom": 26.0}, "vibrations": {"method": "Our sums over the same harmonic r²SCAN+rVV10 modes and Allen–Feldman diffusivities of our DFT code, with the cells pooled. A participation ratio is 1 where all atoms share a mode's energy equally.", "known_error": "They weren't checked against measurements. In four cells of various glasses, VASP's wavenumbers agreed within about 5 cm⁻¹ (root mean square). So small a cell describes the lowest band poorly, and overstates a localised mode's participation ratio.", "columns": ["per cent of the modes", "their mean diffusivity in mm²/s", "per cent of the conductivity at 300 K", "their mean participation ratio at Γ", "per cent of the infrared intensity at Γ, by the Born charges of every cell"], "by_wavenumber_per_cm": {"0 to 20": [1.4, 0.649, 7.3, 0.35, 0.1], "20 to 40": [6.8, 0.343, 18.9, 0.46, 1.4], "40 to 60": [10.3, 0.248, 20.7, 0.47, 2.5], "60 to 80": [11.2, 0.189, 17.0, 0.48, 4.0], "80 to 100": [11.3, 0.146, 13.2, 0.48, 5.5], "100 to 120": [8.7, 0.105, 7.2, 0.4, 5.3], "120 to 140": [5.1, 0.063, 2.5, 0.27, 5.9], "140 to 160": [5.1, 0.047, 1.8, 0.19, 8.3], "160 to 180": [6.4, 0.06, 3.0, 0.22, 13.1], "180 to 200": [6.9, 0.05, 2.6, 0.22, 12.1], "200 to 220": [6.6, 0.043, 2.1, 0.19, 11.2], "220 to 240": [5.3, 0.035, 1.3, 0.15, 8.8], "240 to 260": [4.9, 0.03, 1.1, 0.15, 8.2], "260 to 280": [4.5, 0.022, 0.7, 0.11, 6.2], "280 to 300": [4.2, 0.013, 0.4, 0.07, 5.2], "300 to 320": [1.3, 0.007, 0.1, 0.05, 2.0]}}, "dielectric_response": {"method": "Perturbation theory in r²SCAN+rVV10 by our DFT code, on one shifted k-point, with the ions' part from the harmonic modes at Γ. One soft mode can dominate that part in a cell, so these are medians over every cell.", "known_error": "These weren't checked against measurements, and defect levels in a quenched cell's gap can inflate them. In 99 chalcogenide cells the electronic constant was a median 6% above that of a method in VASP, and the static one 9%. In every cell, the program warned that the k-points may be too few for this response.", "electronic_dielectric_constant": 10.8, "static_dielectric_constant": 20.3, "mean_born_charges_e": {"Ge": 2.18, "Se": -1.9, "Te": -1.37}}, "run_times": ["r²SCAN+rVV10 relaxation, perturbation theory with a field and Allen–Feldman sums in our DFT code, 6 runs (100 atoms): 897 to 1,123 s each on 16 vCPUs (AMD EPYC)."]}